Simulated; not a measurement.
{"material": "amorphous In₃₆Zn₃₅Ge₂₉ oxide", "family": "amorphous oxide semiconductors", "design": {"base": "Zn", "second": "In", "second_percent": 36, "third": "Ge", "third_percent": 29, "fourth": null, "fourth_percent": 0}, "nominal_atomic_percent": {"Ge": 11.74, "In": 14.57, "O": 59.51, "Zn": 14.17}, "method": "One cell of this glass, which learned potentials quenched from the melt and DFT then relaxed. One cell's values scatter about the glass's. Springs kept the hot anions from pairing. So fast a quench leaves more disorder than a real glass has, and the composition may really crystallise or unmix. VASP then calculated the cells in r²SCAN+rVV10 at one k-point, without spin. A cell counts as relaxed if no force is over 0.15 eV/Å. A learned potential proposes how the ions follow a strain or a field, and directions in which it slides are pinned. That can leave one cell's modulus a fifth too high. The moduli are Voigt's averages, an upper bound. Neighbours are counted within 1.32 times the cation's usual distance to its three nearest anions, and their means are over the cations. The mean bond length averages each kind of bond's median. The formation energy is from the elements' crystals and molecules, whose runs had their own cutoff and k-meshes, with no correction. The electrons' responses are plain r²SCAN's. The spectrum is of independent electrons on a finer mesh, with the empty bands raised by HSE06's shift. Tauc's line is fitted where α is 30,000 to 200,000 per cm, and no gap is given where it ends well below the cells' lowest transitions. The index is at 633 nm, from ε∞ in a finite field, with that spectrum's dispersion.", "check_against_measurements": {"summary": "Against measurements on dense films and bulk glasses of oxides and oxynitrides, this method's mean error, and its root-mean-square error in a change, were: density 1% low and 5% (45 cases); Young's modulus 18% low and 21% (29 cases); index 1% high and 3% (34 cases); dielectric constant κ 3% low and 37% (76 cases); Tauc gap 13% low and 23% (31 cases, and 1 with no value). Over amorphous materials of all sorts, they were 1% high and 2% for 50 bond lengths, and 1% high and 13% for 53 coordination numbers. No formation energy or thermal conductivity was compared.", "properties": {"density": {"bar": "met", "least_change_taken_as_resolved": "12%"}, "Young's modulus": {"bar": "missed, with an error in a change of 21% (23% among films), against a bar of 11% and 64% for predicting no change", "least_change_taken_as_resolved": "26%"}, "refractive index": {"bar": "missed, with an error in a change of 4.1% among films, against a bar of 3.5% and 19% for predicting no change", "least_change_taken_as_resolved": "7%"}, "dielectric constant κ": {"bar": "missed, with an error in a change of 37% (45% among films), against a bar of 15% and 90% for predicting no change", "least_change_taken_as_resolved": "57%"}, "mean bond length": {"bar": "missed, with an error in a change of 2.7% among films, against a bar of 2% and 22% for predicting no change", "least_change_taken_as_resolved": "4%"}, "mean coordination number": {"bar": "missed, with an error in a change of 13% (15% among films), against a bar of 10% and 69% for predicting no change", "least_change_taken_as_resolved": "17%"}}}, "atoms_in_the_cell": {"Ge": 12, "In": 14, "O": 59, "Zn": 14}, "density_g_per_cm3": 5.865, "youngs_modulus_gpa": 112.402, "mean_coordination": 5.075, "mean_bond_length_angstrom": 2.025, "formation_energy_ev_per_atom": -1.736, "bulk_modulus_gpa": 105.274, "shear_modulus_gpa": 42.511, "failures": [], "structure_from_the_learned_potential": {"cubic_cell_side_angstrom": 10.725, "positions_angstrom": {"Ge": [[10.255, 4.944, 1.261], [0.087, 10.509, 6.06], [8.482, 6.8, 8.092], [1.571, 5.102, 5.559], [0.118, 8.174, 1.597], [5.208, 4.103, 2.089], [4.838, 0.945, 10.224], [3.321, 1.541, 3.159], [8.434, 2.216, 8.82], [1.947, 8.44, 4.395], [1.733, 1.101, 9.36], [7.973, 8.966, 0.376]], "In": [[10.484, 1.142, 0.881], [10.378, 9.051, 9.332], [4.48, 3.881, 5.255], [3.584, 3.903, 8.97], [9.378, 10.252, 3.327], [0.223, 2.694, 3.98], [3.574, 9.352, 8.619], [7.665, 1.382, 5.486], [6.84, 9.74, 7.788], [7.71, 4.56, 10.574], [7.385, 1.365, 1.744], [5.519, 6.957, 10.132], [2.774, 9.422, 1.257], [5.357, 10.006, 4.174]], "O": [[8.487, 10.325, 1.321], [7.961, 0.947, 7.707], [9.517, 1.556, 2.67], [0.256, 9.317, 7.302], [6.168, 8.056, 4.082], [2.445, 0.284, 7.923], [3.906, 2.974, 7.116], [4.304, 1.75, 4.566], [0.508, 1.471, 5.952], [3.833, 7.998, 10.723], [0.499, 3.684, 1.957], [0.886, 5.185, 7.194], [8.126, 6.062, 4.065], [0.989, 7.14, 5.18], [6.729, 7.949, 1.048], [5.733, 5.066, 0.718], [5.648, 5.848, 6.073], [9.168, 10.513, 5.389], [3.213, 5.762, 5.63], [3.622, 8.562, 4.87], [3.753, 3.021, 2.087], [8.565, 4.777, 1.756], [10.136, 7.121, 8.513], [3.25, 10.715, 10.344], [4.91, 5.451, 8.688], [1.904, 8.096, 2.667], [8.666, 2.067, 10.613], [7.088, 3.402, 8.966], [9.538, 8.202, 3.03], [5.965, 0.351, 0.627], [4.457, 2.605, 10.29], [5.99, 10.672, 6.079], [5.32, 8.266, 8.284], [3.9, 10.628, 2.648], [4.863, 5.079, 3.496], [6.589, 3.12, 2.574], [2.201, 4.91, 10.244], [2.592, 7.526, 8.149], [0.414, 9.983, 1.767], [1.215, 8.28, 0.044], [1.737, 2.716, 8.56], [9.48, 8.022, 0.372], [0.962, 9.86, 4.644], [5.232, 0.343, 8.607], [1.629, 1.476, 3.039], [8.13, 9.381, 9.415], [10.722, 4.818, 4.703], [1.606, 1.843, 0.262], [0.129, 0.322, 9.61], [6.327, 2.969, 6.091], [8.292, 5.42, 7.02], [2.137, 3.472, 5.057], [0.232, 6.37, 1.986], [7.152, 0.351, 3.619], [7.878, 8.047, 6.986], [7.506, 6.42, 9.517], [9.939, 4.809, 10.277], [8.91, 2.998, 4.861], [9.744, 3.064, 8.041]], "Zn": [[0.886, 7.302, 7.209], [4.252, 6.68, 7.273], [2.186, 3.539, 0.962], [6.491, 4.513, 7.398], [7.203, 6.907, 5.552], [7.449, 7.337, 2.765], [2.16, 2.143, 6.657], [5.168, 1.519, 6.973], [4.641, 6.825, 4.491], [9.57, 4.104, 6.382], [10.069, 6.529, 3.989], [2.331, 6.818, 10.079], [7.988, 4.176, 3.601], [0.447, 4.205, 8.907]]}}, "structure_relaxed_by_dft": {"cubic_cell_side_angstrom": 10.709, "positions_angstrom": {"Ge": [[10.225, 4.941, 1.263], [0.07, 10.5, 6.066], [8.465, 6.795, 8.073], [1.577, 5.1, 5.585], [0.128, 8.139, 1.608], [5.192, 4.091, 2.044], [4.845, 0.956, 10.208], [3.305, 1.54, 3.157], [8.43, 2.201, 8.806], [1.937, 8.431, 4.402], [1.747, 1.103, 9.358], [7.967, 8.938, 0.372]], "In": [[10.504, 1.124, 0.907], [10.383, 9.02, 9.334], [4.492, 3.892, 5.239], [3.553, 3.915, 8.959], [9.352, 10.213, 3.339], [0.204, 2.684, 3.991], [3.588, 9.368, 8.578], [7.621, 1.366, 5.463], [6.846, 9.732, 7.765], [7.692, 4.549, 10.549], [7.403, 1.346, 1.722], [5.507, 6.95, 10.112], [2.775, 9.402, 1.256], [5.342, 9.986, 4.159]], "O": [[8.5, 10.292, 1.317], [7.97, 0.932, 7.685], [9.504, 1.533, 2.673], [0.268, 9.307, 7.307], [6.145, 8.039, 4.046], [2.451, 0.315, 7.883], [3.896, 3.001, 7.099], [4.304, 1.762, 4.557], [0.492, 1.481, 5.942], [3.841, 7.999, 0.017], [0.463, 3.673, 1.992], [1.103, 5.219, 7.285], [8.105, 6.039, 4.069], [0.973, 7.125, 5.186], [6.714, 7.926, 1.042], [5.712, 5.071, 0.686], [5.63, 5.84, 6.062], [9.133, 10.491, 5.396], [3.22, 5.77, 5.544], [3.612, 8.58, 4.891], [3.722, 3.032, 2.094], [8.525, 4.814, 1.746], [10.127, 7.091, 8.497], [3.244, 0.002, 10.319], [4.892, 5.449, 8.671], [1.915, 8.07, 2.675], [8.674, 2.055, 10.598], [7.075, 3.38, 8.955], [9.524, 8.171, 3.035], [5.989, 0.327, 0.598], [4.481, 2.626, 10.281], [5.965, 10.651, 6.061], [5.33, 8.264, 8.273], [3.901, 10.621, 2.63], [4.914, 5.067, 3.471], [6.572, 3.094, 2.509], [2.217, 4.917, 10.275], [2.616, 7.555, 8.134], [0.435, 9.953, 1.767], [1.222, 8.252, 0.04], [1.728, 2.722, 8.562], [9.472, 7.98, 0.381], [0.927, 9.841, 4.638], [5.229, 0.356, 8.583], [1.608, 1.463, 3.048], [8.136, 9.353, 9.391], [10.662, 4.798, 4.823], [1.62, 1.852, 0.282], [0.146, 0.313, 9.61], [6.323, 2.972, 6.077], [8.255, 5.407, 7.015], [2.123, 3.471, 5.038], [0.248, 6.341, 2.014], [7.131, 0.335, 3.596], [7.878, 8.043, 6.955], [7.491, 6.413, 9.504], [9.923, 4.794, 10.26], [8.855, 2.963, 4.805], [9.723, 3.072, 8.003]], "Zn": [[0.905, 7.304, 7.217], [4.242, 6.681, 7.244], [2.155, 3.561, 0.989], [6.452, 4.513, 7.411], [7.167, 6.907, 5.532], [7.448, 7.304, 2.748], [2.147, 2.156, 6.654], [5.137, 1.525, 6.956], [4.621, 6.818, 4.44], [9.444, 4.047, 6.338], [10.045, 6.502, 4.012], [2.353, 6.809, 10.059], [7.924, 4.166, 3.578], [0.432, 4.219, 8.871]]}}, "run_times": ["melt and quench on the learned potential PET-MAD-S 1.6 (with VASP's single points, to correct its pressure), 6 runs (96 to 101 atoms): 3,841 to 5,214 s each on 16 vCPUs (AMD EPYC).", "r²SCAN+rVV10 relaxation in VASP, 6 runs (96 to 101 atoms): 878 to 12,432 s each on 16 vCPUs (AMD EPYC, Intel Xeon).", "r²SCAN response to a field in VASP, 4 runs (96 to 101 atoms): 3,557 to 5,370 s each on 16 vCPUs (AMD EPYC, Intel Xeon).", "r²SCAN+rVV10 force constants in VASP, 4 runs (96 to 101 atoms): 1,457 to 2,203 s each on 16 vCPUs (AMD EPYC, Intel Xeon).", "r²SCAN+rVV10 elastic constants in VASP, 6 runs (96 to 101 atoms): 2,349 to 4,054 s each on 16 vCPUs (AMD EPYC, Intel Xeon).", "HSE06 levels in VASP, 4 runs (96 to 101 atoms): 321 to 353 s each on 16 vCPUs (AMD EPYC, Intel Xeon).", "r²SCAN optical spectrum in VASP, 4 runs (96 to 101 atoms): 1,952 to 2,891 s each on 16 vCPUs (AMD EPYC, Intel Xeon)."]}